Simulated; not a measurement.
{"formula": "Sr2Au7Ga", "space_group": "P-4m2", "property": "band gap", "method": {"name": "HSE06, without phonons or spin–orbit coupling", "program": "dft", "known_error": "In our tests HSE06 closed several narrow gaps, of up to 0.3 eV, and an optical one of 0.75 eV. A zero can also be false where the real crystal has a lower symmetry."}, "structure": {"cell": {"a": 4.226, "c": 12.554}, "sites": [["Sr", "2g", 0, 0.5, 0.2464], ["Au", "1a", 0, 0, 0], ["Au", "1b", 0.5, 0.5, 0], ["Au", "1c", 0.5, 0.5, 0.5], ["Au", "2g", 0, 0.5, 0.639], ["Au", "2g", 0, 0.5, 0.8526], ["Ga", "1d", 0, 0, 0.5]], "relaxed_in": "r²SCAN", "starting_structure": "a calculated one from the Alexandria database"}, "values": {"band_gap_eV": 0.0, "band_gap_with_spin_orbit_eV": null}, "ground_state": {"method": "r²SCAN", "program": "dft", "energy_above_hull_meV_per_atom": 73, "band_gap_eV": 0.0, "band_gap_with_spin_orbit_eV": 0.0, "magnetic_order": "none"}, "notes_on_the_results": {"notes": ["HSE06 with spin–orbit coupling wasn't run, since so plain a metal would have no gap with it either."]}, "run_times": {"this_property": ["HSE06 single point with band energies (10 atoms, 147 k-points, bands at 10 k-points): 55 s on 16 vCPUs (Intel Xeon)."]}}